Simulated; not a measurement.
{"formula": "NbNiIn", "space_group": "I4mm", "property": "Bader charges", "method": {"name": "r²SCAN, with Bader's analysis of the density", "program": "our DFT code", "known_error": "In our tests on over 100 crystals, our DFT code's and VASP's mean charges of an element differed by 0.01 e in the median, and by about 0.3 e at most, in perchlorates, where our DFT code's match a calculation with all the electrons."}, "notes": ["A Bader charge is not an oxidation state: in a salt it's usually smaller, and in an alloy it also counts how the atoms share the space.", "Our own script averages the atoms' charges, and gives any maximum of the density on a bond between two like atoms of a non-metal or metalloid to those atoms.", "Electrons between the atoms, as in an electride, count as an atom's unless the density has a maximum there."], "values": {"mean_charges_e": {"Nb": 0.75, "Ni": -0.66, "In": -0.09}, "mean_basin_volumes_Å3": {"Nb": 15.8, "Ni": 14.2, "In": 18.7}}, "structure": {"cell": {"a": 2.97, "c": 11.041}, "sites": [["Nb", "2a", 0, 0, 0], ["Ni", "2a", 0, 0, 0.3564], ["In", "2a", 0, 0, 0.7003]], "relaxed_in": "r²SCAN", "starting_structure": "a calculated one from the Materials Project"}, "ground_state": {"method": "r²SCAN", "program": "our DFT code", "energy_above_hull_meV_per_atom": 116, "magnetic_order": "none"}, "run_times": {"this_property": ["Our DFT code, r²SCAN single point with Bader charges (3 atoms, 4,096 k-points): 22 s on 4 vCPUs (Intel Xeon)."]}}